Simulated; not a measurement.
{"formula": "BaSrMgSi2O7", "space_group": "P2_1", "property": "point defect", "of": {"defect": "N on O's site", "site": ["O", "2a", 0.3492, 0.3333, 0.7404]}, "method": {"name": "r²SCAN supercell at one k-point, searched from several starting structures in PBEsol, relaxed in VASP, given its energies by single points in our DFT code, corrected for its size, and set against HSE06's band edges", "program": "VASP 6.6.1 for the supercells' structures, with our DFT code for their energies, our DFT code for the band edges and the permittivity, and pydefect 0.10.1 for the correction", "known_error": "Twenty-four acceptors' levels were 0.26 eV from measured ones on average, and mostly too deep; formation energies were 0.5 eV off for Schottky and Frenkel pairs, nearly all in halides, and a like calculation of neutral oxygen vacancies was 0.8 eV off. All those tests but the oxygen vacancies' had VASP's energies for the supercells, and not our DFT code's. The cells weren't relaxed again in our DFT code, which would usually change the energies only slightly. A capture's relaxation and emission peak are more sensitive to that."}, "notes": ["Each charge's spin was chosen at a k-point that splits degenerate levels, and in PBEsol unless another came close there, so a higher one may be the true one. Only the nearest neighbours are listed, so longer bonds may be left out. HSE06 often makes so wide a gap too narrow, by a few tenths of an eV or, in the widest, by over 2 eV, so levels may lie further from one edge or both than is given, and one just inside the true gap may be missed. The edges' error also passes into the formation energies of charged states, and of those with a shallow or localised carrier.", "The remaining notes are on the crystal's structure and ground state.", "The gap in r²SCAN is typically 20 to 30% too narrow, by our tests."], "values": {"host_band_gap_eV": 6.3, "stable_charges": [1, 0, -1], "transition_levels": [{"charges": "+1/0", "above_valence_band_eV": null, "below_conduction_band_eV": null}, {"charges": "0/-1", "above_valence_band_eV": 2.55, "below_conduction_band_eV": 3.75}], "formation_energy_with_fermi_level_at_valence_band_top_eV": {"+1": null, "0": 2.41, "-1": 4.96}, "formation_energy_with_fermi_level_in_mid_gap_eV": 1.81, "growth_for_these_energies": {"favours_the_defect": "most", "chemical_potentials_from_elements_at_0_K_eV": {"N": -1.03, "O": -3.94}, "in_equilibrium_with": ["N₂ gas at 1000 K and 1 bar", "solid Ba₂MgSi₂O₇ from the Materials Project", "solid Sr₂MgSi₂O₇ from the Materials Project", "solid Mg₂SiO₄ from the Materials Project", "solid Ba₃Si₆O₉N₄ from the Materials Project", "solid BaSr₂MgSi₂O₈ from the Materials Project"]}, "unpaired_electrons": {"+1": null, "0": 1, "-1": 0}, "capture_of_a_carrier": {"charge_before": 0, "captures": "electron", "zero_phonon_line_eV": 3.75, "relaxation_energy_eV": 1.19, "mean_phonon_energy_meV": 81, "huang_rhys_factor": null, "classical_barrier_to_nonradiative_capture_eV": null, "emission_peak_if_radiative_eV": 2.55, "emission_width_at_300_K_eV": 0.76}}, "structure": {"cell": {"a": 5.275, "b": 8.122, "c": 8.126, "beta": 90.91}, "sites": [["Ba", "2a", 0.0131, 0, 0.0881], ["Sr", "2a", 0.0042, 0.6662, 0.4162], ["Mg", "2a", 0.4979, 0.8335, 0.747], ["Si", "2a", 0.4446, 0.4708, 0.6016], ["Si", "2a", 0.4562, 0.1952, 0.8767], ["O", "2a", 0.2397, 0.6911, 0.1273], ["O", "2a", 0.2513, 0.9727, 0.4045], ["O", "2a", 0.2953, 0.4111, 0.4347], ["O", "2a", 0.3109, 0.0274, 0.8189], ["O", "2a", 0.3122, 0.642, 0.6613], ["O", "2a", 0.3357, 0.2551, 0.0503], ["O", "2a", 0.3492, 0.3333, 0.7404]], "relaxed_in": "r²SCAN", "starting_structure": "a calculated one from the Materials Project"}, "ground_state": {"method": "r²SCAN", "program": "our DFT code", "energy_above_hull_meV_per_atom": 1, "magnetic_order": "none"}, "notes_on_the_results": {"notes": ["Charges from +1 to −1 were calculated, in a supercell of 48 atoms whose images lie 9.6 Å apart. There, at one mean-value k-point, away from Γ, VASP relaxed twelve defect structures with PBEsol, and then, with r²SCAN, the best at each charge that the defect held. A relaxation stops, often at its first step in the second functional, once it is predicted to gain under 4 meV more in the first or 8 meV in the second, and that gain is counted. One that runs out of steps may have up to 50 meV left. The size correction (after Kumagai and Oba) uses a static permittivity of 7.1 to 8.4 by axis. Of three sites it is on the one that is lowest at a charge of −1, by 0.80 and 0.86 eV in PBEsol. Its other charges were started only there, and on another site its levels may differ. Of the seven sites that O has, only three were calculated.", "Aligned by the mean electrostatic potential, HSE06's valence-band top lies 0.81 eV below r²SCAN's, and its conduction-band bottom 0.27 eV above r²SCAN's, whose gap is 5.22 eV with the supercell's settings. Unless it is said below, a deep level stays put while those edges move, so its depth changes by that edge's shift.", "The formation energies and levels are from single points in our DFT code with r²SCAN, at the same k-point, on the structures that VASP relaxed: the perfect cell's and the defect's at charges of +1, 0 and −1. The elements' energies are our DFT code's too, as the chemical potentials are. The structures, the spins, the orbitals that decide which states count and the relaxation that follows a capture are VASP's. So are r²SCAN's own gap and band edges above.", "At a charge of −1, it has 2 Si at 1.66 Å, where O had 2 Si at 1.67 Å. At a charge of 0, with one unpaired electron and 66% of the atoms' spin on one N, it has 2 Si at 1.72 Å, where O had 2 Si at 1.67 Å. At a charge of +1, with two unpaired electrons and 57% of the atoms' spin on one N, it has 2 Si at 1.74 Å, where O had 2 Si at 1.67 Å.", "These energies put the crystal 1 meV per atom above its competing phases of other formulas, which is within the functional's error, so it is taken as level with them, which narrows the chemical potentials' range or fixes them.", "At a charge of 0 the defect can capture an electron from the conduction-band bottom, which frees 3.75 eV. The atoms then move, by 2.3 amu^½ Å in mass-weighted distance, and give 1.19 eV to phonons, so the emission peaks at 2.55 eV. Of that relaxation, 0.51 eV is the correction for the cell's size, mostly for the ions' polarisation beyond it. The motion and its forces are only those within the cell. By the forces that set off that motion, the phonons' mean energy is 81 meV. That makes the band 0.73 eV wide at half its height in the cold, and 0.76 eV at 300 K. The classical barrier to capture and the Huang–Rhys factor are too sensitive to the small forces that were left on the initial structure to be given. Any error in HSE06's gap passes into these energies. Stiff modes rule the phonons' mean energy, so a Huang–Rhys factor made from it would be a lower bound. In our tests in GaN, this method's emission peaks were 0.15 to 0.9 eV too low.", "N₂ and O₂ are taken as no richer than at 1000 K and 1 bar, and all else is at 0 K. With the Fermi level less than 1.34 eV below the conduction-band bottom its energy is below zero, so it would form until it had pushed the Fermi level back.", "With two or more holes, this defect may have a lower structure than the search found, since the atoms around it can then bond or move in more ways than were tried. So the values that this is likeliest to change aren't given, and the others are for the structures that were found."]}, "run_times": {"this_property": ["Our DFT code, r²SCAN single point (24 atoms, 24 k-points): 21 s on 4 vCPUs (Intel Xeon).", "Our DFT code, HSE06 single point (24 atoms, 16 k-points): 82 s on 16 vCPUs (Intel Xeon).", "Our DFT code, r²SCAN single point with band energies (24 atoms, 54 k-points, bands at 4 k-points): 32 s on 4 vCPUs (Intel Xeon).", "Our DFT code, r²SCAN DFPT Γ-point phonons, permittivity and Born charges with their ground state (24 atoms, 24 k-points, further k-points of its own for the field's response): 59 s on 16 vCPUs (AMD EPYC).", "pydefect, finite-size charge corrections, 13 runs: 1 to 2 s each on 4 vCPUs, summing to 25 s.", "Our DFT code, r²SCAN single point, 4 runs (48 atoms, 1 k-point): from 14 s (charged cell) to 36 s (spin-polarised) on 4 vCPUs (Intel Xeon), summing to 1.8 min.", "Its runs, timed or not, include those on the perfect crystal, and any on an element, but not those behind its hull of competing phases."]}}